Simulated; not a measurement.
{"formula": "CrMoSiO6", "space_group": "P4_2nm", "property": "band gap", "method": {"name": "HSE06, without phonons or spin–orbit coupling", "program": "dft", "known_error": "In our tests on 44 magnetic insulators of 3d metals, HSE06 missed the measured gap, mostly an edge of absorption, by 0.7 eV on average, and was usually too wide."}, "notes": ["HSE06's band edges were sought on its k-mesh, at points where the ground state's bands lie at or near their edges, and where its own levels pointed to a narrower gap. So a place that symmetry doesn't fix is usually taken from those bands, and is only rough.", "An atomic sphere holds only a third to three quarters of a 4d or 5d ion's spin.", "Coordinates of k are in the reciprocal axes of the conventional cell.", "The remaining notes are on the crystal's structure and ground state.", "The gap in r²SCAN+U may be too narrow, but a U on Mo or W can also open a gap in a crystal that is really a metal.", "r²SCAN+U can choose the wrong magnetic order, or give one to a crystal that really has none."], "caution": "Some of these results are doubtful; see the notes after them.", "structure": {"cell": {"a": 4.44, "c": 8.721}, "sites": [["Cr", "2a", 0, 0, 0], ["Mo", "2a", 0, 0, 0.3297], ["Si", "2a", 0, 0, 0.6632], ["O", "4c", 0.1881, 0.1881, 0.5087], ["O", "4c", 0.1908, 0.1908, 0.816], ["O", "4c", 0.2159, 0.2159, 0.1623]], "relaxed_in": "r²SCAN+U (U = 1 eV on Cr and 2.7 eV on Mo)", "starting_structure": "a calculated one from the Alexandria database"}, "values": {"band_gap_eV": 2.18, "gap_type": "indirect", "valence_top_at": "near k = (0.2, 0.2, 0.33)", "conduction_bottom_at": "M", "least_direct_gap_eV": 2.42, "least_direct_gap_at": "A", "sizes_of_the_largest_moments_within_atomic_spheres_μB": {"Cr": 2.4, "Mo": 0.56}}, "ground_state": {"method": "r²SCAN+U", "program": "dft", "energy_above_hull_meV_per_atom": 70, "band_gap_eV": 1.41, "magnetic_order": "antiferromagnetic"}, "notes_on_the_results": {"notes": ["HSE06 can hold up moments and open a false gap in a compound of a 4d or 5d metal that is really a metal, as many ruthenates and molybdates are."]}, "run_times": {"this_property": ["HSE06 single point with band energies (18 atoms, 75 k-points, bands at 6 k-points, spin-polarised): 50 s on 16 vCPUs (AMD EPYC)."]}}